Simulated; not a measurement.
{"formula": "Cu2GaBS4", "space_group": "I-4", "property": "point defect", "of": {"defect": "Cu vacancy", "site": ["Cu", "2c", 0, 0.5, 0.25]}, "method": {"name": "HSE06 supercell at one k-point, with the atoms held where r²SCAN left them after a search in PBEsol, and corrected for its size", "program": "VASP 6.6.1, with our DFT code for the band gap and the permittivities, and pydefect 0.10.1 for the correction", "known_error": "This sort of defect wasn't checked systematically, but donors' levels deeper than 0.1 eV were 0.3 eV from measured ones on average, and anion vacancies' 0.5 eV."}, "notes": ["The remaining notes are on the crystal's structure and ground state.", "r²SCAN puts Cu's and Ag's filled d levels too high, so such a compound's gap is typically 0.6 to 1.1 eV too narrow, and can close."], "caution": "Some of these results are doubtful; see the notes after them.", "structure": {"cell": {"a": 5.138, "c": 9.851}, "sites": [["Cu", "2a", 0, 0, 0], ["Cu", "2c", 0, 0.5, 0.25], ["Ga", "2b", 0, 0, 0.5], ["B", "2d", 0, 0.5, 0.75], ["S", "8g", 0.2185, 0.2778, 0.8627]], "relaxed_in": "r²SCAN", "starting_structure": "a calculated one from the Open Quantum Materials Database"}, "values": {"host_band_gap_eV": 3.08, "stable_charges": [0, -1], "transition_levels": [{"charges": "0/-1", "above_valence_band_eV": 0.17, "below_conduction_band_eV": 2.91, "kind": "shallow acceptor"}]}, "ground_state": {"method": "r²SCAN", "program": "our DFT code", "energy_above_hull_meV_per_atom": 9, "magnetic_order": "none"}, "notes_on_the_results": {"notes": ["Charges from +1 to −1 were calculated, in a supercell of 48 atoms whose images lie 9.5 Å apart. There, at one mean-value k-point, away from Γ, VASP relaxed seven defect structures with PBEsol, and then, with r²SCAN, the best at each charge that the defect held. A relaxation stops, often at its first step in the second functional, once it is predicted to gain under 4 meV more in the first or 8 meV in the second, and that gain is counted. One that runs out of steps may have up to 50 meV left. The size correction (after Kumagai and Oba) uses a static permittivity of 9.4 to 9.7 by axis. Of two sites it is on the one that is lowest at a charge of −1, by 0.11 eV in PBEsol. Its other charges were started only there, and on another site its levels may differ.", "VASP then ran HSE06 on two of the defect's structures and on the perfect cell, with the atoms held. Those are the states that were stable in r²SCAN or might become so, and the hybrid hasn't tested any other charge. The valence-band top is the perfect cell's highest level, moved by r²SCAN's step from its k-point to the true top, and the gap of 3.1 eV is HSE06's by our DFT code.", "As the Fermi level rises through the gap, the defect's charge goes from 0 to −1. (0/−1) is shallow: no deeper state of its hole was found, and a hydrogen-like model with a calculated band mass of 1.1 free-electron masses binds it by roughly 0.17 eV. No positive state was found to be stable in the gap.", "Counting from the valence-band top, the study from r²SCAN's energies, in the same gap, has (0/−1) shallow, about 0.17 eV from the valence-band top by a hydrogen-like model.", "At a charge of −1, its 4 nearest S (at first 2.32 Å away) move by under 0.05 Å on average.", "In HSE06 some of the charge is in a band at a charge of 0, so that state is left out.", "These further numbers aren't settled. A state at a charge of 0 isn't counted, since some of the charge is in a band. If it is counted, then by HSE06's own states, at 0 and −1, (0/−1) lies 0.23 eV above the valence-band top. The energy of so spread a hole depends on the cell. At its one k-point, the perfect crystal's highest filled level lies 0.14 eV below the valence-band top, and the hole gains up to 0.17 eV by exchange with itself.", "A shallow level's depth isn't the hybrid's own, since the model takes its mass and permittivity from the study in r²SCAN. HSE06 often makes so wide a gap too narrow, by a few tenths of an eV or, in the widest, by over 2 eV, so levels may lie further from one edge or both than is given, and one just inside the true gap may be missed."]}, "run_times": {"this_property": ["Our DFT code, r²SCAN single point (8 atoms, 75 k-points): 9 s on 4 vCPUs (AMD EPYC).", "Our DFT code, HSE06 single point with band energies (8 atoms, 75 k-points, bands at 5 k-points): 46 s on 16 vCPUs (AMD EPYC).", "Our DFT code, r²SCAN single point with band energies (8 atoms, 128 k-points, bands at 4 k-points): 9 s on 4 vCPUs (AMD EPYC).", "Our DFT code, r²SCAN DFPT Γ-point phonons, permittivity and Born charges with their ground state (8 atoms, 128 k-points, further k-points of its own for the field's response): 21 s on 16 vCPUs (AMD EPYC).", "pydefect, finite-size charge corrections, 7 runs: 2 to 3 s each on 4 vCPUs (AMD EPYC), summing to 19 s.", "Its runs, timed or not, include those on the perfect crystal, and the semilocal search for the defect's structures."]}}